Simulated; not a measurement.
{"formula": "K2NpGeS4", "space_group": "P2/m", "property": "magnetic ground state among collinear orders", "method": {"name": "r²SCAN+rVV10", "program": "dft", "known_error": "On compounds of Ce, Yb and the actinides in our tests, it told rightly whether a magnet has a net moment or is an antiferromagnet in 29 of 41, and gave moments to 30 of 43 that have no magnetic order."}, "notes": ["The moments are spins alone, and a site's is that within a sphere whose radius is about 0.4 of its atom's shortest bond.", "A label such as S1 counts that element's sites, in the structure's order.", "The values with spin–orbit coupling rest on a further run, with no atom moved and the spins started along c. All the others leave it out. A small change in an actinide's spin doesn't show that the coupling matters little.", "A partly filled 5f shell has several states in r²SCAN, and a calculation can end in one that is up to 0.1 eV per atom above the lowest, with another gap and another ranking of the magnetic orders.", "The moments on neptunium are the spins alone, without the orbital moment, which opposes the spin and is usually as large or larger. The real moments on neptunium, and their order, may be quite different, or they may vanish.", "r²SCAN puts the filled 5f levels of neptunium too high and the empty ones too low, so the real gap may be much wider than r²SCAN's."], "caution": "Some of these results are doubtful; see the notes after them.", "structure": {"cell": {"a": 6.985, "b": 4.039, "c": 7.499, "beta": 107.51}, "sites": [["K", "1a", 0, 0, 0], ["K", "1e", 0.5, 0.5, 0], ["Np", "1f", 0, 0.5, 0.5], ["Ge", "1g", 0.5, 0, 0.5], ["S", "2m", 0.2316, 0, 0.7012], ["S", "2n", 0.2585, 0.5, 0.3025]], "relaxed_in": "r²SCAN+rVV10", "starting_structure": "a calculated one from the Alexandria database"}, "values": {"magnetic_order": "antiferromagnetic", "kind_of_order_is_decided_in_this_method": true, "net_moment_μB_per_formula_unit": 0.0, "site_moments_μB": {"Np": [2.95, -2.95], "S1": [0.05, -0.05], "S2": [0.05, -0.05]}, "with_spin_orbit": {"sizes_of_spin_moments_μB": {"Np": 2.79}}, "without_it_on_the_same_k_points": {"sizes_of_spin_moments_μB": {"Np": 2.95}}, "list_of_orders": [{"order": "the ground state's order (spins opposed in none of the Np–Np pairs at 4.04 Å, all at 6.99 Å and none at 7.50 Å)", "energy_meV_per_magnetic_atom": -2.1}, {"order": "spins opposed in none of the Np–Np pairs at 4.04 Å, all at 6.99 Å and all at 7.50 Å", "energy_meV_per_magnetic_atom": -2.0}, {"order": "spins opposed in none of the Np–Np pairs at 4.04 Å, none at 6.99 Å and all at 7.50 Å", "energy_meV_per_magnetic_atom": -0.1}, {"order": "parallel spins", "energy_meV_per_magnetic_atom": 0}, {"order": "spins opposed in all of the Np–Np pairs at 4.04 Å, all at 6.99 Å and none at 7.50 Å", "energy_meV_per_magnetic_atom": 11.0}]}, "ground_state": {"method": "r²SCAN+rVV10", "program": "dft", "energy_above_hull_meV_per_atom": 84}, "notes_on_the_results": {"notes": ["By their coarse meshes of k-points, the list's energies can be several meV off.", "Spins are parallel out to 4.04 Å, and opposed in all of the Np–Np pairs at 6.99 Å and in none at 7.50 Å. The spins form alternating (100) layers, 6.7 Å apart.", "This is the lowest state found from ten collinear starts. The list's distances and energies, per Np, are from rougher runs with fewer k-points, on the structure relaxed from parallel spins. With the full k-points, and relaxed only where that promised a gain, this state lies 2.0 meV per Np below parallel spins. Relaxing this order promised next to no gain, so its structure is the one to which the parallel start relaxed. The list leaves out further states, from +4.4 up."]}}